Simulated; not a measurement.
{"series": "Exchange of Cp in MCp2Cl2 with NH3, in the gas", "what_changes": "the central atom, M", "about": "These values are gathered from the members' own records, and the series may have further members that aren't given here. A pair of members is compared in the methods that have both. The methods disagree on it if two put it in opposite orders, each by more than any stated margin, and it's otherwise too close to tell if one is within that margin. Signs are counted likewise. A percentage is null where the mean size is within the margin. Agreement between methods doesn't show that they're right.", "quantities": [{"quantity": "the reaction's enthalpy at 298 K, in kJ/mol", "methods_and_checks": ["Single points, in Gaussian bases, on PBE0-D3(BJ) structures, with shared vibrational and spin–orbit terms. CCSD(T) is in a triple-zeta basis, with MP2's correction to quadruple zeta. A member may never have been made. The check that follows covers only the members that are marked as within it. On 30 measured exchange enthalpies (nearly all the mean, per ligand, of replacing all of a centre's halides, methyls or hydrides with HF or water), ωB97M-V is off by a mean of 5 kJ/mol (11%), and passes the marks that were set beforehand."], "members": [{"member": "TiCp2Cl2", "ωB97M-V": 37.0, "PBE0-D3(BJ)": 38.3, "r²SCAN-D4": 30.6, "ωB97M(2)": 58.9, "CCSD(T)": 47.2}, {"member": "ZrCp2Cl2", "ωB97M-V": 86.6, "PBE0-D3(BJ)": 85.4, "r²SCAN-D4": 76.9, "ωB97M(2)": 94.4, "CCSD(T)": 88.0}, {"member": "HfCp2Cl2", "ωB97M-V": 69.5, "PBE0-D3(BJ)": 66.9, "r²SCAN-D4": 56.5, "ωB97M(2)": 80.2, "CCSD(T)": 66.1}], "agreement": {"margin": 4.0, "all methods": {"on_each_member's_sign": {"agree": 3, "disagree": 0}, "on_each_pair's_order": {"agree": 3, "disagree": 0}}, "PBE0-D3(BJ) against ωB97M-V": {"on_each_member's_sign": {"agree": 3, "disagree": 0}, "on_each_pair's_order": {"agree": 3, "disagree": 0}, "mean_difference": -0.833, "mean_absolute_difference_as_percent_of_the_mean_size": 2.6, "mean_absolute_difference_in_changes_between_members_as_percent_of_their_mean_size": 7.9}, "r²SCAN-D4 against ωB97M-V": {"on_each_member's_sign": {"agree": 3, "disagree": 0}, "on_each_pair's_order": {"agree": 3, "disagree": 0}, "mean_difference": -9.7, "mean_absolute_difference_as_percent_of_the_mean_size": 15.1, "mean_absolute_difference_in_changes_between_members_as_percent_of_their_mean_size": 13.3}, "ωB97M(2) against ωB97M-V": {"on_each_member's_sign": {"agree": 3, "disagree": 0}, "on_each_pair's_order": {"agree": 3, "disagree": 0}, "mean_difference": 13.5, "mean_absolute_difference_as_percent_of_the_mean_size": 20.9, "mean_absolute_difference_in_changes_between_members_as_percent_of_their_mean_size": 28.4}, "CCSD(T) against ωB97M-V": {"on_each_member's_sign": {"agree": 3, "disagree": 0}, "on_each_pair's_order": {"agree": 3, "disagree": 0}, "mean_difference": 2.73, "mean_absolute_difference_as_percent_of_the_mean_size": 7.8, "mean_absolute_difference_in_changes_between_members_as_percent_of_their_mean_size": 27.4}}}, {"quantity": "the saddle point's enthalpy over the separate reactants at 298 K, in kJ/mol", "methods_and_checks": ["Single points, in Gaussian bases, on PBE0-D3(BJ) structures, with shared vibrational and spin–orbit terms. CCSD(T) is in a triple-zeta basis, with MP2's correction to quadruple zeta. A member may never have been made. The check that follows covers only the members that are marked as within it. A check on 9 measured activation energies (of β-hydride elimination from alkyls of B, Al and Ga, and of the decay of SiH4, Si2H6 and GeH4) missed its marks, as only 5 gave a saddle in PBE0. With ωB97M-V added for such saddles, 9 of the same cases give one, and ωB97M-V is off by a mean of 10 kJ/mol (6.3%), and most on Si2H6, whose saddle lies under its products. Its changes between like molecules are 83% off, and too few are clear for a verdict. Any complex of the two reactants isn't calculated here. Where a Lewis acid meets a base such as NH3 or H2O, the barrier from their complex can be higher by 100 kJ/mol or more."], "members": [{"member": "TiCp2Cl2", "ωB97M-V": 131.7, "PBE0-D3(BJ)": 103.6, "r²SCAN-D4": 87.6, "ωB97M(2)": 147.7, "CCSD(T)": 138.5}, {"member": "ZrCp2Cl2", "ωB97M-V": 142.9, "PBE0-D3(BJ)": 129.3, "r²SCAN-D4": 118.9, "ωB97M(2)": 149.6, "CCSD(T)": 145.9}, {"member": "HfCp2Cl2", "ωB97M-V": 131.1, "PBE0-D3(BJ)": 116.2, "r²SCAN-D4": 106.6, "ωB97M(2)": 140.2, "CCSD(T)": 133.0}], "agreement": {"margin": 4.0, "all methods": {"on_each_member's_sign": {"agree": 3, "disagree": 0}, "on_each_pair's_order": {"agree": 1, "disagree": 1, "too_close_to_tell": 1}}, "PBE0-D3(BJ) against ωB97M-V": {"on_each_member's_sign": {"agree": 3, "disagree": 0}, "on_each_pair's_order": {"agree": 2, "disagree": 0, "too_close_to_tell": 1}, "mean_difference": -18.9, "mean_absolute_difference_as_percent_of_the_mean_size": 14.0, "mean_absolute_difference_in_changes_between_members_as_percent_of_their_mean_size": 122.9}, "r²SCAN-D4 against ωB97M-V": {"on_each_member's_sign": {"agree": 3, "disagree": 0}, "on_each_pair's_order": {"agree": 2, "disagree": 0, "too_close_to_tell": 1}, "mean_difference": -30.9, "mean_absolute_difference_as_percent_of_the_mean_size": 22.8, "mean_absolute_difference_in_changes_between_members_as_percent_of_their_mean_size": 170.3}, "ωB97M(2) against ωB97M-V": {"on_each_member's_sign": {"agree": 3, "disagree": 0}, "on_each_pair's_order": {"agree": 1, "disagree": 0, "too_close_to_tell": 2}, "mean_difference": 10.6, "mean_absolute_difference_as_percent_of_the_mean_size": 7.8, "mean_absolute_difference_in_changes_between_members_as_percent_of_their_mean_size": 78.8}, "CCSD(T) against ωB97M-V": {"on_each_member's_sign": {"agree": 3, "disagree": 0}, "on_each_pair's_order": {"agree": 2, "disagree": 0, "too_close_to_tell": 1}, "mean_difference": 3.9, "mean_absolute_difference_as_percent_of_the_mean_size": 2.9, "mean_absolute_difference_in_changes_between_members_as_percent_of_their_mean_size": 41.5}}}]}